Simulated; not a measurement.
{"material": "amorphous SiO₂/largely crystalline HfO₂ with an oxide layer of 75% Ho and 25% U", "family": "dipole layers between amorphous silica and largely crystalline hafnia", "design": {"dopant": "U", "codopant": "Ho", "share": 75}, "added_cations_1e14_per_cm2": {"Ho": 5.44, "U": 1.81}, "method": "Learned potentials made this structure. NEP89 quenched the two films, and PET-MAD relaxed them, and then, with every mass set to 25 u, melted the middle of the stack at 5000 K, held it at 3200 K for 4.5 ps, cooled it to 1400 K in 9 ps and then to 100 K, and relaxed it. r²SCAN in our DFT code at 500 eV (PAW, Γ point, dipole correction) then relaxed it for up to 12 steps, towards 0.12 eV/Å. Atoms tagged 0 stayed where the potentials put them, and those tagged 2 moved as one body. The undoped stacks' and crystalline oxides' values were calculated beforehand in our DFT code, with the same PAW files. A threshold shift is the vacuum step of a blank, which is the same stack with a layer of HfO₂, less this stack's. The learned potential is poor for open 4f shells, so it melted Y in place of Ho, and only the DFT relaxation tells the two apart. There Ho is trivalent, with its 4f electrons held in the core, so their levels are left out of the gap.", "check_against_measurements": "This method missed its check: for six elements, differences between mean shifts were 0.32 V off, where 0.25 was allowed and predicting no change gives 0.44. That supports a large change's direction, and not its size. The other quantities are unchecked. No measured shift was compared for Ho. No measured shift was compared for U.", "limits": "There is no silicon channel, gate metal or fixed charge, and the layer was put at the interface by hand. The potentials have no explicit long-range electrostatics. PET-MAD's energies favour large dipoles more than r²SCAN's do, so it probably exaggerates differences between layers. The slab's free faces can set its gap. The melt's height is fixed by an assumed volume for each oxide, which the added thickness mostly repeats.", "note": "This is one small glass. Its step scatters from glass to glass by 0.6 to 1.2 V, depending on the layer, so only the mean of many is a prediction. A state's shares are as our DFT code divides it among the atoms, and another division would give other shares.", "caution": "Some of these results are doubtful; see the notes after them.", "zero_of_the_shifts": "The blank only adds HfO₂ to HfO₂, which should shift nothing, yet its vacuum step lies 0.26 ± 0.05 V from that of the stack with no layer, for an unknown cause. So the zero of these shifts is unsure by about that much, and those from the blank were mostly more negative than the measured ones. This layer's mean shift is negative from the blank and positive from the stack with no layer, so the calculation doesn't show which way it moves a threshold.", "threshold_shift_of_all_cells_V": {"mean": -0.225, "standard_error": 0.073, "cells": 126, "mean_from_the_stack_with_no_layer": 0.042}, "r2SCAN": {"vacuum_step_hafnia_less_silica_eV": -1.172, "slab_gap_eV": 1.88, "highest_filled_state_shares": {"O": 0.73, "Si": 0.0, "Hf": 0.01, "U": 0.25, "Ho": 0.01}, "lowest_empty_state_shares": {"O": 0.12, "Si": 0.0, "Hf": 0.01, "U": 0.86, "Ho": 0.0}, "threshold_shift_V": -0.224, "largest_force_left_eV_per_angstrom": 0.089, "dopants": {"Ho": {"effective_coordination_number": 5.17, "oxygen_bond_angstrom": 2.249, "share_of_its_oxygens_on_Si": 0.4, "share_of_its_oxygens_on_Hf": 0.6}, "U": {"effective_coordination_number": 4.95, "oxygen_bond_angstrom": 2.028, "share_of_its_oxygens_on_Si": 0.0, "share_of_its_oxygens_on_Hf": 0.64}}, "Si_O_Si_bridges": 41, "oxygens_on_one_Si": 14, "O_O_bonds": 0}, "structure_from_the_learned_potentials": {"cell_angstrom": [10.5, 10.5, 30.0], "elements": "O O Si O Si O O O O O Si Si O O O O O O O Si O O Si O O O O O Si O O O O Si O Si O Si O O Si O O O Si O O O Si O Si Si Si Si Si O O O O O O O O O Si Si Si Si O Si O Si O O O Hf O O O O O O O Hf Hf O O O O O Hf Hf O O O O O O Hf Hf O O Hf O Hf O O Hf Hf O Hf Hf O O Hf O Hf O O Hf O O O O O O Hf O Hf O O Hf O O O Hf O Hf Hf O O Hf Hf O O U O O O Ho O O Ho O Ho Ho O O O O Ho Ho O U O O O", "tags": "11101100100001111100010011001010101110101001101101000000001100000111111121221212111222211121221111211111122112211222122221212222112211121122211211111111111111111111111", "positions_angstrom": [[2.246, 3.79, 11.881], [0.201, 3.922, 10.015], [1.161, 0.657, 9.45], [2.556, 7.418, 8.969], [1.01, 3.028, 11.172], [9.34, 0.174, 12.996], [2.048, 0.667, 8.142], [3.734, 3.728, 6.208], [1.288, 9.658, 10.059], [0.396, 8.59, 7.924], [4.088, 7.032, 8.619], [5.14, 9.681, 7.09], [4.251, 5.845, 7.531], [7.939, 3.936, 15.597], [5.628, 6.754, 14.927], [8.425, 2.566, 13.614], [0.363, 7.237, 10.256], [2.289, 6.34, 11.911], [7.866, 5.01, 7.82], [4.957, 4.532, 6.893], [5.914, 10.472, 8.291], [8.204, 10.443, 9.6], [1.022, 4.642, 8.782], [4.654, 8.32, 7.829], [8.696, 1.979, 11.06], [6.385, 8.976, 10.463], [7.579, 8.41, 8.12], [7.849, 2.363, 8.559], [7.873, 2.322, 15.145], [9.134, 9.117, 6.048], [6.613, 9.34, 14.863], [1.551, 3.405, 7.87], [6.942, 4.066, 10.24], [1.189, 8.236, 9.273], [8.696, 1.095, 15.834], [0.657, 6.762, 11.788], [5.989, 7.82, 20.085], [7.139, 3.821, 8.639], [4.6, 4.851, 11.393], [9.204, 5.132, 5.676], [2.999, 5.055, 11.175], [6.347, 9.361, 6.014], [3.873, 10.435, 6.417], [2.439, 5.021, 9.626], [6.824, 7.348, 18.794], [7.524, 7.031, 5.933], [6.744, 4.614, 12.954], [1.694, 1.721, 10.523], [2.306, 0.413, 6.558], [5.575, 8.01, 12.676], [7.704, 5.474, 6.271], [7.001, 9.549, 9.114], [0.225, 5.644, 6.064], [2.143, 3.384, 6.328], [7.676, 8.526, 6.495], [5.615, 3.677, 8.11], [6.231, 4.824, 5.864], [2.024, 1.841, 5.825], [4.716, 7.051, 10.106], [10.223, 1.226, 8.983], [0.423, 7.21, 5.608], [0.58, 5.734, 7.658], [1.295, 9.807, 5.893], [1.266, 4.502, 5.5], [0.193, 8.676, 6.333], [5.858, 7.636, 11.129], [6.262, 4.91, 11.439], [8.736, 1.436, 9.543], [10.16, 5.579, 12.188], [9.27, 1.687, 12.541], [8.02, 7.46, 13.94], [6.432, 7.9, 14.088], [9.113, 6.885, 22.666], [0.17, 0.35, 20.86], [7.363, 9.638, 24.439], [5.616, 8.349, 24.06], [4.094, 3.166, 20.056], [2.118, 4.365, 22.476], [3.848, 0.548, 20.852], [3.867, 1.955, 24.498], [7.294, 10.462, 20.819], [8.846, 2.434, 18.796], [5.681, 0.409, 18.826], [9.12, 3.106, 24.064], [0.365, 0.521, 22.965], [5.621, 4.357, 22.479], [0.369, 1.955, 24.493], [8.362, 7.765, 19.388], [3.761, 0.889, 15.852], [0.911, 5.699, 20.648], [9.114, 8.35, 24.058], [9.115, 9.621, 20.186], [3.86, 9.639, 24.434], [7.364, 7.198, 24.486], [6.379, 8.016, 17.401], [4.051, 9.194, 17.291], [1.155, 1.074, 15.701], [8.968, 4.925, 19.88], [7.365, 5.766, 22.96], [4.408, 7.318, 16.518], [4.777, 5.024, 16.686], [3.665, 5.618, 20.752], [5.334, 9.603, 20.35], [7.292, 2.701, 21.04], [1.949, 10.114, 20.209], [3.862, 7.2, 24.486], [3.865, 4.395, 24.431], [2.239, 3.914, 20.437], [2.419, 10.027, 16.381], [0.361, 9.64, 24.43], [3.864, 5.768, 22.96], [10.026, 6.567, 19.295], [9.2, 10.178, 18.396], [7.369, 1.953, 24.5], [3.866, 0.521, 22.972], [0.367, 4.396, 24.427], [2.507, 6.969, 19.8], [5.619, 9.608, 22.481], [2.116, 6.888, 22.662], [5.62, 3.103, 24.066], [2.118, 1.635, 22.677], [3.388, 8.676, 20.228], [5.615, 6.882, 22.669], [9.547, 5.907, 17.501], [2.113, 9.611, 22.476], [9.117, 4.36, 22.476], [2.118, 3.107, 24.062], [5.618, 1.632, 22.684], [4.691, 4.789, 18.643], [4.113, 3.047, 13.764], [9.116, 1.636, 22.68], [7.367, 0.518, 22.973], [2.109, 3.68, 15.383], [2.484, 4.457, 18.48], [6.084, 3.243, 18.416], [2.114, 8.352, 24.055], [2.538, 0.563, 13.312], [5.782, 2.097, 19.987], [0.364, 5.77, 22.954], [7.37, 4.394, 24.434], [9.109, 9.611, 22.479], [9.188, 3.104, 20.618], [1.445, 7.568, 14.62], [0.366, 7.2, 24.482], [0.018, 3.538, 17.092], [1.132, 5.066, 16.746], [3.965, 6.728, 18.409], [0.187, 5.935, 15.007], [0.517, 8.932, 15.643], [5.678, 0.094, 16.567], [6.306, 2.025, 15.357], [6.885, 6.399, 11.154], [9.003, 9.504, 14.683], [6.606, 5.741, 18.724], [10.285, 1.298, 17.538], [5.535, 4.179, 14.847], [1.72, 0.098, 18.29], [0.204, 2.512, 12.498], [0.574, 8.395, 20.104], [1.255, 6.78, 18.204], [8.816, 5.369, 13.782], [8.11, 4.26, 17.854], [0.682, 2.797, 20.377], [2.48, 2.075, 14.307], [0.566, 7.958, 12.886], [3.155, 8.502, 15.09], [2.541, 6.304, 15.98]]}, "structure_after_r2SCAN": {"cell_angstrom": [10.5, 10.5, 30.0], "elements": "O O Si O Si O O O O O Si Si O O O O O O O Si O O Si O O O O O Si O O O O Si O Si O Si O O Si O O O Si O O O Si O Si Si Si Si Si O O O O O O O O O Si Si Si Si O Si O Si O O O Hf O O O O O O O Hf Hf O O O O O Hf Hf O O O O O O Hf Hf O O Hf O Hf O O Hf Hf O Hf Hf O O Hf O Hf O O Hf O O O O O O Hf O Hf O O Hf O O O Hf O Hf Hf O O Hf Hf O O U O O O Ho O O Ho O Ho Ho O O O O Ho Ho O U O O O", "tags": "11101100100001111100010011001010101110101001101101000000001100000111111121221212111222211121221111211111122112211222122221212222112211121122211211111111111111111111111", "positions_angstrom": [[2.165, 3.769, 11.877], [0.163, 3.92, 9.993], [1.137, 0.645, 9.435], [2.556, 7.418, 8.969], [0.926, 3.017, 11.169], [9.2, 0.181, 13.021], [2.048, 0.667, 8.142], [3.734, 3.728, 6.208], [1.276, 9.654, 10.058], [0.396, 8.59, 7.924], [4.088, 7.032, 8.619], [5.14, 9.681, 7.09], [4.251, 5.845, 7.531], [7.736, 3.966, 15.538], [5.417, 6.78, 14.854], [8.313, 2.586, 13.572], [0.333, 7.218, 10.209], [2.177, 6.309, 11.915], [7.866, 5.01, 7.82], [4.957, 4.532, 6.893], [5.914, 10.472, 8.291], [8.199, 10.439, 9.609], [1.022, 4.642, 8.782], [4.654, 8.32, 7.829], [8.699, 1.986, 11.034], [6.398, 8.955, 10.455], [7.579, 8.41, 8.12], [7.849, 2.363, 8.559], [7.701, 2.36, 15.081], [9.134, 9.117, 6.048], [6.418, 9.371, 14.897], [1.551, 3.405, 7.87], [6.905, 4.102, 10.232], [1.189, 8.236, 9.273], [8.508, 1.137, 15.796], [0.547, 6.738, 11.749], [5.65, 7.823, 20.02], [7.139, 3.821, 8.639], [4.518, 4.848, 11.39], [9.204, 5.132, 5.676], [2.917, 5.041, 11.19], [6.347, 9.361, 6.014], [3.873, 10.435, 6.417], [2.414, 5.022, 9.628], [6.509, 7.285, 18.778], [7.524, 7.031, 5.933], [6.611, 4.561, 12.95], [1.611, 1.709, 10.529], [2.306, 0.413, 6.558], [5.465, 8.099, 12.652], [7.704, 5.474, 6.271], [7.001, 9.549, 9.114], [0.225, 5.644, 6.064], [2.143, 3.384, 6.328], [7.676, 8.526, 6.495], [5.615, 3.677, 8.11], [6.231, 4.824, 5.864], [2.024, 1.841, 5.825], [4.728, 7.033, 10.094], [10.204, 1.195, 8.927], [0.423, 7.21, 5.608], [0.58, 5.734, 7.658], [1.295, 9.807, 5.893], [1.266, 4.502, 5.5], [0.193, 8.676, 6.333], [5.819, 7.652, 11.144], [6.174, 4.9, 11.436], [8.736, 1.426, 9.526], [10.023, 5.571, 12.133], [9.188, 1.69, 12.545], [7.852, 7.52, 13.952], [6.261, 7.947, 14.093], [8.767, 6.855, 22.563], [-0.188, 0.337, 20.759], [7.017, 9.608, 24.336], [5.27, 8.319, 23.957], [3.802, 3.145, 19.944], [1.771, 4.335, 22.373], [3.495, 0.525, 20.748], [3.521, 1.925, 24.395], [6.95, 10.484, 20.711], [8.503, 2.393, 18.712], [5.385, 0.395, 18.709], [8.773, 3.077, 23.961], [0.019, 0.491, 22.862], [5.275, 4.327, 22.376], [0.023, 1.925, 24.39], [8.037, 7.728, 19.347], [3.501, 0.938, 15.818], [0.604, 5.668, 20.548], [8.768, 8.32, 23.955], [8.767, 9.61, 20.078], [3.514, 9.61, 24.331], [7.018, 7.168, 24.383], [6.099, 7.879, 17.348], [3.839, 9.217, 17.22], [0.902, 1.069, 15.668], [8.695, 4.878, 19.781], [7.019, 5.736, 22.857], [4.178, 7.32, 16.458], [4.57, 5.047, 16.613], [3.344, 5.584, 20.672], [4.98, 9.604, 20.226], [6.976, 2.73, 20.944], [1.602, 10.079, 20.138], [3.516, 7.17, 24.383], [3.519, 4.365, 24.329], [1.934, 3.873, 20.339], [2.176, 10.035, 16.333], [0.014, 9.611, 24.327], [3.517, 5.738, 22.857], [9.716, 6.552, 19.223], [8.914, 10.161, 18.289], [7.023, 1.923, 24.398], [3.52, 0.491, 22.869], [0.021, 4.366, 24.324], [2.212, 6.936, 19.708], [5.273, 9.578, 22.378], [1.77, 6.858, 22.559], [5.273, 3.074, 23.963], [1.772, 1.606, 22.575], [3.048, 8.661, 20.116], [5.269, 6.852, 22.566], [9.24, 5.901, 17.419], [1.766, 9.581, 22.373], [8.771, 4.33, 22.373], [1.772, 3.077, 23.959], [5.272, 1.602, 22.582], [4.398, 4.766, 18.555], [3.898, 3.087, 13.847], [8.77, 1.606, 22.577], [7.02, 0.489, 22.87], [1.78, 3.692, 15.36], [2.177, 4.466, 18.398], [5.79, 3.206, 18.286], [1.768, 8.322, 23.952], [2.386, 0.594, 13.29], [5.504, 2.083, 19.865], [0.018, 5.74, 22.851], [7.024, 4.364, 24.331], [8.763, 9.581, 22.376], [8.881, 3.061, 20.525], [1.216, 7.57, 14.587], [0.019, 7.17, 24.379], [-0.284, 3.54, 17.081], [0.829, 5.071, 16.692], [3.677, 6.706, 18.333], [-0.079, 5.95, 14.948], [0.287, 8.935, 15.602], [5.41, 0.178, 16.48], [6.129, 2.048, 15.262], [6.825, 6.399, 11.262], [8.804, 9.57, 14.732], [6.31, 5.673, 18.777], [10.042, 1.309, 17.525], [5.373, 4.202, 14.807], [1.423, 0.065, 18.217], [0.136, 2.499, 12.513], [0.232, 8.375, 20.023], [0.949, 6.777, 18.124], [8.623, 5.453, 13.695], [7.811, 4.238, 17.798], [0.386, 2.746, 20.199], [2.229, 2.098, 14.276], [0.429, 7.947, 12.817], [2.923, 8.5, 15.05], [2.272, 6.294, 15.929]]}, "notes_on_the_results": {"known_limit": "Where our DFT code holds a lanthanide's 4f shell in the core, it uses pslibrary's PAW files with an added f projector. That projector was set by agreement with VASP, so a repeat in VASP isn't wholly independent. "}, "run_times": ["melt and quench of 2 cells with the learned potential PET-MAD, 64 runs (167 atoms): 2,405 to 5,706 s each on 4 vCPUs (AMD EPYC, Intel Xeon).", "r²SCAN relaxation in our DFT code, 128 runs (167 atoms): 357 to 2,439 s each on 16 vCPUs (AMD EPYC, Intel Xeon).", "HSE06 single point in our DFT code, 4 runs (167 atoms): 671 to 1,507 s each on 16 vCPUs (AMD EPYC, Intel Xeon)."]}